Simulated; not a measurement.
{"formula": "Tm2Mo3Si4", "space_group": "P2_1/c", "property": "optical response and colour of a metal", "method": {"name": "r²SCAN", "program": "our DFT code", "known_error": "In our tests on 21 metals, its reflectance near 633 nm missed the measured one by 4 percentage points in the median, but by 19 to 28 in copper, TiN and AuAl₂, and in an earlier test by 38 in VN."}, "notes": ["The spectrum is that of independent particles, without local fields or spin–orbit coupling. The free electrons' damping isn't calculated, but taken as 0.1 eV. The transitions between bands are smeared by 0.1 eV, and their lifetimes, which would smooth peaks and dips, are left out.", "A reflectance is a flat surface's at normal incidence, and the colour is that of its mirror reflection in daylight. They and ε are means over polarisations. The film is free-standing and has that mean ε, and the sunlight is AM1.5G. The sphere is far smaller than the wavelength, and a value for a range is a mean over photon energy.", "The 4f electrons of Tm are held in the core, so every transition from or to them is missing.", "The lowest plasmon is taken as the first energy at which ε₁ rises through zero with an ε₂ under 2, or under 5 if that zero is sharp. The strongest peak of energy loss can lie far higher. Over 8 eV ε₁ often grazes zero, so the plasmon can be many eV wide, and another zero could have counted. Its energy hasn't been tested against measurement.", "The remaining notes are on the crystal's structure and ground state.", "A real form can lie above another if it is made at high pressure or temperature. DFT can also misrank two forms, as r²SCAN puts rutile above anatase, and hcp Co above bcc.", "Tm is calculated as trivalent, with its 4f electrons held in the core, so their moment and levels are left out. Its PAW file is pslibrary's, regenerated with an added f projector that was set by agreement with VASP."], "caution": "The crystal's structure or ground state is in some doubt; see the notes after the results.", "structure": {"cell": {"a": 6.798, "b": 6.86, "c": 6.673, "beta": 108.84}, "sites": [["Tm", "4e", 0.3084, 0.1706, 0.4378], ["Mo", "2a", 0, 0, 0], ["Mo", "4e", 0.2518, 0.6631, 0.2515], ["Si", "4e", 0.0038, 0.6311, 0.872], ["Si", "4e", 0.4113, 0.5435, 0.6334]], "relaxed_in": "r²SCAN", "starting_structure": "a calculated one from the Materials Project"}, "values": {"unscreened_plasma_energy_of_free_electrons_eV": 1.53, "least_unscreened_plasma_energy_over_polarisations_eV": 1.41, "polarisation_of_plasmon_and_onset": "in the direction in which the crystal conducts best", "lowest_plasmon_eV": 19.56, "interband_onset_eV": null, "reflectance_percent": {"450 nm": 48, "550 nm": 48, "633 nm": 49, "650 nm": 49}, "permittivity_at_633_nm": {"ε1": 6.9, "ε2": 19}, "interband_ε2": {"0.5 eV": 68, "0.75 eV": 36, "1 eV": 31, "1.25 eV": 28, "1.5 eV": 23, "2 eV": 19, "3 eV": 16, "5 eV": 10}, "colour_CIELAB": {"L*": 75, "a*": 0, "b*": 0, "C*": 0}, "sunlight_absorbed_by_an_opaque_piece_percent": 48, "daylight_through_a_10_nm_film_percent": 24, "width_of_hyperbolic_range_eV": 0.0, "absorption_of_a_small_sphere_in_water_um2_per_um3": {"400 to 700 nm": 12, "700 to 1350 nm": 4.9}, "mean_interband_ε2_from_800_to_2500_nm": 34}, "ground_state": {"method": "r²SCAN", "program": "our DFT code", "energy_above_hull_meV_per_atom": 7, "magnetic_order_without_4f_moments": "none"}, "notes_on_the_results": {"notes": ["The free electrons' plasma energy is 1.53 eV (1.6 along b, 1.6 at 40° from c and 1.4 at 21° from a). The plasmon is given for light polarised in the direction in which the crystal conducts best. That polarisation's ε₁ first rises through zero at 4.24 eV, but with an ε₂ of 11 that is too damped to count as a plasmon. The lowest zero that is sharp, or has little loss, is the plasmon at 19.56 eV.", "For light polarised in the direction in which the crystal conducts best, the ε₂ of the transitions between bands is already over 1 at 0.3 eV, the lowest energy that is looked at, so no onset is given. A clear window, in which it stays under 1 just above the plasmon, is looked for only where the plasmon lies under 5 eV.", "At 633 nm, depending on the polarisation, the reflectance runs from 46 to 51%, a contrast of 5 points.", "The absorption of a small sphere of it in water has no strong, clear peak between 0.5 and 5 eV, but rises to 46 μm² per μm³ by 5 eV. The sphere's plasmon needs ε₁ near −3.5 and a small ε₂.", "From 6.62 eV to 7.15 eV, ε₁ is negative for one polarisation and positive for another, and that is the widest of several such stretches. But to count as hyperbolic it has to be larger in size than ε₂ in both, and no such range is 0.05 eV wide. Within that stretch it comes nearest at 6.86 eV, where ε is −0.65 + 10i nearly perpendicular to the bc plane and 0.63 + 9.5i at 5° from c.", "The remaining notes are on the crystal's structure and ground state.", "The crystal lies 7 meV per atom above another structure of this formula, one built by analogy with a form of Lu₂Mo₃Si₄, in space group Pnma."]}, "run_times": {"this_property": ["Our DFT code, r²SCAN single point with independent-particle optics (18 atoms, 192 k-points, 138 empty bands): 62 min on 16 vCPUs (AMD EPYC)."]}}